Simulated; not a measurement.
{"formula": "CuMnTe4O10", "space_group": "P4_2/nbc", "property": "electronic permittivity and Born charges", "method": {"name": "HSE06 perturbation theory, with the ions held, on the structure from r²SCAN+U (U = 1.7 eV on Mn), in its magnetic order", "program": "dft", "known_error": "In our tests of HSE06 on 15 magnetic insulators, beside four in which it gave no value or didn't finish, the electronic permittivity was typically 6% from the measured one, and no crystal's mean error was much over 10%, except in two compounds of Eu, whose values were 20 and 51% too high."}, "notes": ["The indices and the reflectance, at normal incidence, hold well below the gap and above the vibrations, and the polarisability is by Clausius and Mossotti's relation. A single permittivity is a mean over directions, and the single index and the reflectance follow from the mean electronic permittivity. The principal indices are listed lowest first, and the birefringence is their spread.", "Tensors have x along a and y in the plane of a and b, and a Born tensor is that of the atom at its site's listed position, with a row for each direction of the field. An element's sites are numbered in the structure's order.", "The structure's stability wasn't tested in HSE06.", "The values leave out spin–orbit coupling.", "The remaining notes are on the crystal's structure and ground state.", "r²SCAN+U can choose the wrong magnetic order, or give one to a crystal that really has none."], "caution": "Some of these results are doubtful; see the notes after them.", "structure": {"origin_choice": 2, "cell": {"a": 8.799, "c": 12.725}, "sites": [["Cu", "4c", 0.25, 0.25, 0.25], ["Mn", "4a", 0.25, 0.25, 0], ["Te", "16k", 0.0378, 0.5703, 0.1174], ["O", "8j", 0.5477, 0.5477, 0.25], ["O", "16k", 0.0215, 0.1214, 0.9515], ["O", "16k", 0.1152, 0.1705, 0.3619]], "relaxed_in": "r²SCAN+U (U = 1.7 eV on Mn)", "starting_structure": "a calculated one from the Materials Project"}, "values": {"electronic_permittivity": 3.96, "refractive_index": 1.99, "principal_refractive_indices": [1.9, 1.9, 2.159], "birefringence": 0.259, "reflectance_below_the_gap": 0.11, "electronic_polarisability_Å3_per_formula_unit": 29.2, "electronic_permittivity_tensor": [[3.61, 0, 0], [0, 3.61, 0], [0, 0, 4.66]], "born_charges_e": [{"site": "Cu", "mean": 2.35, "tensor": [[2.26, 0.43, 0], [0.43, 2.26, 0], [0, 0, 2.55]]}, {"site": "Mn", "mean": 2.51, "tensor": [[2.7, 0, 0], [0, 2.46, 0], [0, 0, 2.38]]}, {"site": "Te", "mean": 4.02, "tensor": [[2.87, -0.93, -0.02], [-0.96, 3.33, -0.31], [0.34, -0.73, 5.87]]}, {"site": "O1", "mean": -2.44, "tensor": [[-1.3, -0.26, 0.36], [-0.26, -1.3, -0.36], [1.28, -1.28, -4.73]]}, {"site": "O2", "mean": -2.12, "tensor": [[-1.05, -0.47, -0.12], [-0.06, -2.31, -0.25], [0.6, -0.6, -3.0]]}, {"site": "O3", "mean": -1.9, "tensor": [[-1.45, -0.86, 0.16], [-0.29, -2.51, 0.2], [0.07, 0.4, -1.74]]}]}, "ground_state": {"method": "r²SCAN+U", "program": "dft", "energy_above_hull_meV_per_atom": 0, "magnetic_order": "antiferromagnetic", "kind_of_order_is_decided_in_this_method": false}, "notes_on_the_results": {"notes": ["Where the gap without exact exchange is narrow or closed, as it is here, HSE06's electronic permittivity can be far off.", "The remaining notes are on the crystal's structure and ground state.", "The magnetic order is undecided, since the lowest states are too close to rank with confidence.", "The crystal has moments on Cu, which has no U, and in our tests on such compounds the gap in r²SCAN+U was typically a third of HSE06's."]}, "run_times": {"this_property": ["HSE06 single point (64 atoms, 8 k-points, spin-polarised): 2.7 min on 16 vCPUs (AMD EPYC).", "HSE06 DFPT permittivity and Born charges with their ground state (64 atoms, 8 k-points, further k-points of its own for the field's response, spin-polarised): 40 min on 32 vCPUs (Intel Xeon).", "Together these used 22 vCPU-hours."]}}